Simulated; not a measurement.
{"formula": "C6H20CuN4O6", "space_group": "P-1", "property": "orbital make-up of the electronic states", "method": {"name": "r²SCAN+rVV10, with Löwdin's projections of the states", "program": "our DFT code", "known_error": "In our tests on 61 crystals, our DFT code and VASP agreed within 0.05 eV on a centre and 1 point on a share nine times in ten, but another choice of orbitals often changes a share by 10 to 60% of itself, and typically moves a centre by 0.1 eV, or by 0.3 for an early metal's d and 0.7 for a metal's p."}, "notes": ["Our DFT code projects the states on free atoms' orbitals, made orthogonal by Löwdin's method, and our own script averages over energy, so counts and shares are approximate.", "A shell's centre is the mean energy of the middle 80% of its filled states, over all its element's atoms, and its marks are the means around their 10% and 90% points. Its count includes its share of the bonds, so a formally empty shell has one too.", "Energies are from the valence-band top, and states are counted down to −12 eV. A shell may have gaps between its marks, so its centre is a mean and needn't be a level. Weight in a distant band can pull a mark far out, and the centre too.", "The shares of the highest filled and the lowest empty state are means over any states that are degenerate with them. Those within 0.3 eV can differ, since a flatter band nearby can outweigh that state.", "The rest of the states lies in shells that aren't named, such as most elements' outer s, or in no orbital, as between the atoms. Most metals' empty p shells aren't projected on, so their neighbours' counts and shares take in part of that weight.", "The remaining notes are on the crystal's structure and ground state.", "Without a U, the gap in r²SCAN+rVV10 of a compound with moments on an open d shell can be several times too narrow.", "r²SCAN+rVV10 can choose the wrong magnetic order, or give one to a crystal that really has none."], "caution": "Some of these results are doubtful; see the notes after them.", "values": {"filled_shells": {"N 2p": {"electrons_per_atom": 4.1, "centre_eV": -6.11, "lower_mark_eV": -9.3, "upper_mark_eV": -2.4}, "H 1s": {"electrons_per_atom": 0.5, "centre_eV": -6.83, "lower_mark_eV": -10.3, "upper_mark_eV": -3.6}, "Cu 3d": {"electrons_per_atom": 9.3, "centre_eV": -2.19, "lower_mark_eV": -4.4, "upper_mark_eV": -0.7}, "C 2p": {"electrons_per_atom": 2.5, "centre_eV": -6.27, "lower_mark_eV": -9.9, "upper_mark_eV": -3.6}, "O 2p": {"electrons_per_atom": 4.8, "centre_eV": -4.26, "lower_mark_eV": -8.1, "upper_mark_eV": -1.5}}, "shares_within_0.3_eV_of_the_valence_band_top_percent": {"N 2p": 52, "Cu 3d": 34, "H 1s": 3, "C 2p": 2, "O 2p": 1, "the rest": 8}, "shares_within_0.3_eV_of_the_conduction_band_bottom_percent": {"Cu 3d": 56, "N 2p": 32, "H 1s": 2, "C 2p": 2, "the rest": 8}, "shares_of_the_highest_filled_state_percent": {"N 2p": 52, "Cu 3d": 33, "H 1s": 3, "C 2p": 2, "O 2p": 1, "the rest": 8}, "shares_of_the_lowest_empty_state_percent": {"Cu 3d": 57, "N 2p": 31, "H 1s": 2, "C 2p": 1, "the rest": 8}, "other_spins_edge_below_the_valence_band_top_eV": 0.47, "other_spins_edge_above_the_conduction_band_bottom_eV": 1.04, "top_and_bottom_have_opposite_spins": true}, "structure": {"cell": {"a": 6.324, "b": 6.547, "c": 7.912, "alpha": 90.66, "beta": 107.45, "gamma": 108.13}, "sites": [["N", "2i", 0.1542, 0.3211, 0.0511], ["N", "2i", 0.2665, 0.9877, 0.2152], ["H", "2i", 0.0617, 0.3774, 0.1154], ["H", "2i", 0.1515, 0.3953, 0.9374], ["H", "2i", 0.1826, 0.8652, 0.7364], ["H", "2i", 0.176, 0.0957, 0.7082], ["H", "2i", 0.1976, 0.8835, 0.295], ["H", "2i", 0.2731, 0.2343, 0.389], ["H", "2i", 0.3893, 0.94, 0.1812], ["H", "2i", 0.4749, 0.5331, 0.2353], ["H", "2i", 0.4432, 0.7735, 0.5967], ["H", "2i", 0.5014, 0.3348, 0.0964], ["Cu", "1a", 0, 0, 0], ["C", "2i", 0.0264, 0.441, 0.5853], ["C", "2i", 0.3818, 0.208, 0.312], ["C", "2i", 0.3946, 0.3649, 0.173], ["O", "2i", -0.0087, 0.754, 0.4376], ["O", "2i", 0.0821, 0.5518, 0.7325], ["O", "2i", 0.2531, 0.0141, 0.7943]], "relaxed_in": "r²SCAN+rVV10", "starting_structure": "a measured one from the Crystallography Open Database"}, "ground_state": {"method": "r²SCAN+rVV10", "program": "our DFT code", "energy_above_hull_meV_per_atom": 100, "magnetic_order": "ferromagnetic", "kind_of_order_is_decided_in_this_method": false}, "notes_on_the_results": {"notes": ["What a shell has below the lowest energy that is counted, as in the 2s bands of N, O and F, is left out, so its count can be short. That limit may run through a band here, so the marks and centres of H 1s may depend on it.", "The remaining notes are on the crystal's structure and ground state.", "Its volume ends 5% smaller than in the measured structure from which it began. The calculation leaves out thermal and zero-point expansion.", "The magnetic order is undecided, since the lowest states are too close to rank with confidence."]}, "run_times": {"this_property": ["Our DFT code, r²SCAN+rVV10 single point with density of states (37 atoms, 80 k-points, 720-point k-mesh for the density of states, spin-polarised): 85 s on 16 vCPUs (AMD EPYC)."]}}